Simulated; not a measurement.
{"step": "H2* + Cl* → HCl* + H*", "face": "HfN(100)", "about": "Part of a network of reactions for the thermal atomic layer deposition of HfN on itself. The slab was cut from the crystal at rev-vdW-DF2's lattice (a = 4.529 Å), and is 6.9 Å thick, with its lowest 50% of atoms held and Hf and N outermost. In rev-vdW-DF2 it had the lowest surface energy of 6 endings with the film's own formula, of 6 low-index faces that aren't polar, each in its smallest cell. In rev-vdW-DF2's tests of this slab with Cl, CO and an adatom, a finer k-mesh than the energies' moved an energy of adsorption by up to 0.02 eV (1.1%), a wider cell (where the site was the same) by 0.01 eV (0.6%), and more held layers by 0.07 eV (3.0%), where the percentages are of those energies' mean size. Its low work function can bring the program's warning of density in the vacuum, but 7.5 Å more vacuum moved the energies of NH₃, NH₂ and Br by at most 0.001 eV (0.1% of their binding). Vibrations are taken on a rigid slab, so by the reduced mass the stretch of a bond to one of its N, other than H's, can be a quarter or more too low.", "method": "Plane-wave PAW DFT in our DFT code. rev-vdW-DF2 made the structures and vibrations, from starts that learned potentials proposed, and r²SCAN+rVV10, optB88-vdW and RPBE are single points on those structures. optB88-vdW is close kin to rev-vdW-DF2, so their agreement shows little, and RPBE has no dispersion, so it binds large fragments too weakly. A star marks what is adsorbed. Each fragment is alone in its cell on a clean face, where a film that grows is crowded and rough. Energies are electronic, with no zero-point energy unless they say so. The slab is Hf40N40, with its lowest 40 atoms held, in a cell of 1.03 nm² by 22.5 Å, with a dipole correction. Its k-mesh is 2×2 shifted for structures and 3×3 for energies, which are extrapolated from a Gaussian smearing of 0.2 eV. Each energy had a search for lower electronic states. rev-vdW-DF2's also tested for a magnet, and the other methods have spin only where it found one. Wavenumbers are with the slab held still, so by the reduced mass the stretch of a bond to one of its atoms is too low, by up to about half where that atom is much the lighter. Reactants and products are each at their lowest found, and apart, from runs that aren't among those timed here. For a metal complex that any cycle doses, a whole silane, H2, O2, O3 and N2O, that is only among the forms in which it lands from the gas. Atoms count as bonded within 1.22 times the sum of their covalent radii plus 0.1 Å, and hollows of different stacking aren't told apart.", "search": "The learned potential PET-MAD began 18 scans and 40 guesses with the bonds half made, and refined the lowest, which it also tried at 24 other places. Another learned potential climbed from 32 copies of the lowest tops. DFT tried 2 of the lowest paths, and a lower one may exist. Moves between sites and conformers are taken to be faster than the step. One calculator jumped between all these structures, which is the likely cause of any warning on its trajectory's energy.", "known_errors": ["Against 15 barriers of small molecules on Ru, Rh, Ir and NiAl, derived from measurements (three are those of functionals that match molecular beams, one of them RPBE), the mean absolute error was 0.41 eV (46% of the mean size) in rev-vdW-DF2, 0.50 (55%) in r²SCAN+rVV10, 0.35 (39%) in optB88-vdW and 0.16 (18%) in RPBE. On average rev-vdW-DF2 put the 7 from the gas 0.56 eV (77%) too low, the 5 splittings on the surface 0.29 eV (31%) too low and the 3 recombinations 0.28 eV (22%) too high. In rev-vdW-DF2, 29 differences between them of over 0.2 eV (0.87 on average) were 58% off, and 86% had the right sign. So rev-vdW-DF2 missed our pass mark (0.2 eV and 25%, with differences under 50% off and 85% right in sign). RPBE met it. Trends between faces are barely tested. No measured case had a halogen, a precursor or a large ligand, or was on Mo or a silicide.", "A random 162 steps were searched again on PET-MAD alone, about three times as hard and from another seed. In rev-vdW-DF2 its top was over 0.1 eV lower (about 14% of a typical barrier) in 24, and that much higher in 11. Only 10 of the lower ones were converged saddles that lead to the products, and those were at most 0.5 eV lower.", "As a test of the program alone, VASP made r²SCAN+rVV10 single points on the same structures for 1099 steps of smaller fragments without spin. Its barriers differed from our DFT code's by a mean 0.004 eV (0.6% of their mean size), and by at most 0.03."], "outcome": "On the lowest proposed path DFT couldn't converge this step's saddle, so the barrier is only an estimate, which may be too high or too low. The top is no stationary point: DFT relaxed it with its reacting coordinates held where PET-MAD's path was highest, and with springs on any other bond within the adsorbate that was about to part. ", "in_rev-vdW-DF2": {"apart": {"H2*": "H to 1 Hf (×2)", "Cl*": "Cl to 1 Hf", "H*": "H to 1 Hf"}, "at_the_top": {"bonds_to_the_slab_Å": {"H2–Hf(s)": [1.91], "Cl3–Hf(s)": [2.81]}, "own_bonds_Å": {"H1–Cl3": 1.29}, "bader_charge_e": -0.66, "bader_charges_e": {"H1": 0.25, "H2": -0.59, "Cl3": -0.32}, "work_function_eV": {"clean": 2.87, "with_it": 3.23}, "d_band_centre_of_the_bonded_atoms_when_clean_eV": 1.44, "largest_move_of_a_slab_atom_Å": 0.23, "wavenumbers_cm-1": "400i 192i 54 104 132 433 471 1493 2568", "structure_Å": "H1 0.00 0.00 2.66; H2 0.13 3.87 1.99; Cl3 1.13 0.63 2.70; Hf(s) 0.14 3.87 0.08; Hf(s) 1.17 0.82 -0.10"}}, "notes": ["HCl* has no energy, as it relaxed to Cl* + H*."], "doubts": ["Some of these results are doubtful; see the notes after them."], "notes_on_the_results": {"doubts": ["No minimum was found for HCl on this face, so the barrier leaves out the products. With HCl as a gas they lie 2.27 eV above the reactants in rev-vdW-DF2, and 0.40 eV above this top, so freeing it takes at least that much more."]}, "run_times": ["a search for a fragment's poses with the learned potential PET-MAD (82 atoms): 147 s on 16 vCPUs (Intel Xeon).", "a search for a step's saddles with the learned potential PET-MAD (83 atoms): 1,024 s on 16 vCPUs (AMD EPYC).", "rev-vdW-DF2 search for a saddle and its ends in our DFT code, with the learned potential PET-MAD choosing the steps (83 atoms): 5,252 s on 16 vCPUs (AMD EPYC).", "rev-vdW-DF2 relaxation of a slab in our DFT code (80 atoms): 41 s on 16 vCPUs (AMD EPYC).", "rev-vdW-DF2 single point on a slab in our DFT code, with a search for lower electronic states, 3 runs (80 to 83 atoms): 29 to 457 s each on 16 vCPUs (AMD EPYC).", "r²SCAN+rVV10 single point on a slab in our DFT code, with a search for lower electronic states, 2 runs (80 to 83 atoms): 291 to 399 s each on 16 vCPUs (AMD EPYC, Intel Xeon).", "optB88-vdW single point on a slab in our DFT code, with a search for lower electronic states, 2 runs (80 to 83 atoms): 89 to 164 s each on 16 vCPUs (AMD EPYC, Intel Xeon).", "RPBE single point on a slab in our DFT code, with a search for lower electronic states, 2 runs (80 to 83 atoms): 51 to 68 s each on 16 vCPUs (AMD EPYC).", "searches for saddles and their ends with a learned potential, and not DFT (83 atoms): 33 s on one shared H100.", "rev-vdW-DF2 force constants of an adsorbate by finite differences in our DFT code (83 atoms): 246 s on 16 vCPUs (AMD EPYC)."]}